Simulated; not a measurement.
{"series": "A molecule parts over two of the surface's atoms (the etchant: HF; the surface: fluorinated bixbyite Y₂O₃(111), with 3.1 bridging F per nm²; the site: 2; the cation's halogens: F; the atoms to which its halves are drawn: Y and O)", "what_changes": "the proton's relay", "about": "These values are gathered from the members' own records, and the series may have further members that aren't given here. A pair of members is compared in the methods that have both. The methods disagree on it if two put it in opposite orders, each by more than any stated margin, and it's otherwise too close to tell if one is within that margin. Signs are counted likewise. A percentage is null where the mean size is within the margin. Agreement between methods doesn't show that they're right.", "quantities": [{"quantity": "the largest rise on the whole way from the reactants to the products, any desorption included, in eV", "methods_and_checks": ["Plane-wave PAW DFT on slabs in VASP 6.6.1, with no zero-point terms. A learned potential proposed the structures, r²SCAN+rVV10 converged them, and any other method is a single point on those. This sort of step hasn't been checked against measurements. Where 17 saddles from the same search were set against experiments, mostly for small molecules on silicon and metals, r²SCAN+rVV10's energy from the gas was off by 0.38 eV on average (70% of their mean size), and too low in 16. These checks, and any counts of repeated searches, are from calculations in our DFT code, another code. The quickest 26 of 28 steps that were searched afresh in both codes had the same sort of outcome, though in one a search found only a part of the path. Their r²SCAN+rVV10 barriers and other energies differed by a mean 0.018 eV (under 2%), and by at most 0.05 eV but for two reaction energies (0.13 and 0.28 eV), whose searches probably found different products. The other 2 weren't compared. RPBE has no dispersion term, so can put a state that dispersion binds, as it does a large adsorbed molecule, far too high. The methods' agreement is therefore also counted without it."], "members": [{"member": "HF", "note": "No saddle was found. It includes the relay's own desorption.", "r²SCAN+rVV10": 0.77, "HSE06-D3(BJ)": 0.73, "rev-vdW-DF2": 0.71, "RPBE": 0.51}, {"member": "H₂O", "note": "A path with no barrier was found. The rise from the adsorbed complex is unknown."}, {"member": "none", "note": "No saddle was found. In its path's product the new halogen lies nearer to a second cation, Y108.", "r²SCAN+rVV10": 0.0}]}, {"quantity": "the reaction energy, in eV", "methods_and_checks": ["Plane-wave PAW DFT on slabs in VASP 6.6.1, with no zero-point terms. A learned potential proposed the structures, r²SCAN+rVV10 converged them, and any other method is a single point on those. This sort of step hasn't been checked against measurements. Where 17 saddles from the same search were set against experiments, mostly for small molecules on silicon and metals, r²SCAN+rVV10's energy from the gas was off by 0.38 eV on average (70% of their mean size), and too low in 16. These checks, and any counts of repeated searches, are from calculations in our DFT code, another code. The quickest 26 of 28 steps that were searched afresh in both codes had the same sort of outcome, though in one a search found only a part of the path. Their r²SCAN+rVV10 barriers and other energies differed by a mean 0.018 eV (under 2%), and by at most 0.05 eV but for two reaction energies (0.13 and 0.28 eV), whose searches probably found different products. The other 2 weren't compared. RPBE has no dispersion term, so can put a state that dispersion binds, as it does a large adsorbed molecule, far too high. The methods' agreement is therefore also counted without it. A relay comes back unchanged, so it can't change this energy. Any differences here only show which forms of the surface and the product each case's search found."], "members": [{"member": "HF", "note": "It's to the lowest product found. The path's own is -1.59 eV in r²SCAN+rVV10.", "r²SCAN+rVV10": -1.73, "HSE06-D3(BJ)": -1.57, "rev-vdW-DF2": -1.49, "RPBE": -1.01}, {"member": "H₂O", "note": "It's to the lowest product found, which is at another bond or site than the path. The path's own is -1.47 eV in r²SCAN+rVV10.", "r²SCAN+rVV10": -1.73, "HSE06-D3(BJ)": -1.57, "rev-vdW-DF2": -1.49, "RPBE": -1.01}, {"member": "none", "note": "In its path's product the new halogen lies nearer to a second cation, Y108. Its path ends as *YF–F + H (on 1 O), where F127 is shared with Y108 and Y109.", "r²SCAN+rVV10": -1.73, "HSE06-D3(BJ)": -1.57, "rev-vdW-DF2": -1.49, "RPBE": -1.02}], "agreement": {"margin": 0.03, "all methods but RPBE": {"on_each_member's_sign": {"agree": 3, "disagree": 0}, "on_each_pair's_order": {"agree": 0, "disagree": 0, "too_close_to_tell": 3}}, "all methods": {"on_each_member's_sign": {"agree": 3, "disagree": 0}, "on_each_pair's_order": {"agree": 0, "disagree": 0, "too_close_to_tell": 3}}, "HSE06-D3(BJ) against r²SCAN+rVV10": {"on_each_member's_sign": {"agree": 3, "disagree": 0}, "on_each_pair's_order": {"agree": 0, "disagree": 0, "too_close_to_tell": 3}, "mean_difference": 0.16, "mean_absolute_difference_as_percent_of_the_mean_size": 9.2, "mean_absolute_difference_in_changes_between_members_as_percent_of_their_mean_size": null}, "rev-vdW-DF2 against r²SCAN+rVV10": {"on_each_member's_sign": {"agree": 3, "disagree": 0}, "on_each_pair's_order": {"agree": 0, "disagree": 0, "too_close_to_tell": 3}, "mean_difference": 0.24, "mean_absolute_difference_as_percent_of_the_mean_size": 13.9, "mean_absolute_difference_in_changes_between_members_as_percent_of_their_mean_size": null}, "RPBE against r²SCAN+rVV10": {"on_each_member's_sign": {"agree": 3, "disagree": 0}, "on_each_pair's_order": {"agree": 0, "disagree": 0, "too_close_to_tell": 3}, "mean_difference": 0.717, "mean_absolute_difference_as_percent_of_the_mean_size": 41.4, "mean_absolute_difference_in_changes_between_members_as_percent_of_their_mean_size": null}}}]}